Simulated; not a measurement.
{"material": "amorphous SiO₂/largely crystalline HfO₂ with an oxide layer of 75% Zr and 25% Nb", "family": "dipole layers between amorphous silica and largely crystalline hafnia", "design": {"dopant": "Nb", "codopant": "Zr", "share": 75}, "added_cations_1e14_per_cm2": {"Nb": 1.81, "Zr": 5.44}, "method": "Learned potentials made this structure. NEP89 quenched the two films, and PET-MAD relaxed them, and then, with every mass set to 25 u, melted the middle of the stack at 5000 K, held it at 3200 K for 4.5 ps, cooled it to 1400 K in 9 ps and then to 100 K, and relaxed it. r²SCAN at 500 eV (PAW, Γ point, dipole correction) then relaxed it for up to 12 steps, towards 0.12 eV/Å. Atoms tagged 0 stayed where the potentials put them, and those tagged 2 moved as one body. The undoped stacks' and crystalline oxides' values were calculated beforehand in the DFT code, with the same PAW files. A threshold shift is the vacuum step of a blank, which is the same stack with a layer of HfO₂, less this stack's.", "check_against_measurements": "This method missed its check: for six elements, differences between mean shifts were 0.32 V off, where 0.25 was allowed and predicting no change gives 0.44. That supports a large change's direction, and not its size. The other quantities are unchecked. No measured shift was compared for Nb. No measured shift was compared for Zr.", "limits": "There is no silicon channel, gate metal or fixed charge, and the layer was put at the interface by hand. The potentials have no explicit long-range electrostatics. PET-MAD's energies favour large dipoles more than r²SCAN's do, so it probably exaggerates differences between layers. The slab's free faces can set its gap. The melt's height is fixed by an assumed volume for each oxide, which the added thickness mostly repeats.", "note": "This is one small glass. Its step scatters from glass to glass by 0.6 to 1.2 V, depending on the layer, so only the mean of many is a prediction. A state's shares are as the DFT code divides it among the atoms, and another division would give other shares.", "zero_of_the_shifts": "The blank only adds HfO₂ to HfO₂, which should shift nothing, yet its vacuum step lies 0.26 ± 0.05 V from that of the stack with no layer, for an unknown cause. So the zero of these shifts is unsure by about that much, and those from the blank were mostly more negative than the measured ones. This layer's mean shift is negative from the blank and positive from the stack with no layer, so the calculation doesn't show which way it moves a threshold.", "threshold_shift_of_all_cells_V": {"mean": -0.087, "standard_error": 0.065, "cells": 128, "mean_from_the_stack_with_no_layer": 0.178}, "r2SCAN": {"vacuum_step_hafnia_less_silica_eV": -0.956, "slab_gap_eV": 3.546, "highest_filled_state_shares": {"O": 0.95, "Si": 0.0, "Hf": 0.04, "Zr": 0.0, "Nb": 0.0}, "lowest_empty_state_shares": {"O": 0.33, "Si": 0.01, "Hf": 0.02, "Zr": 0.03, "Nb": 0.61}, "threshold_shift_V": -0.589, "largest_force_left_eV_per_angstrom": 0.159, "dopants": {"Nb": {"effective_coordination_number": 4.62, "oxygen_bond_angstrom": 1.921, "share_of_its_oxygens_on_Si": 0.33, "share_of_its_oxygens_on_Hf": 0.33}, "Zr": {"effective_coordination_number": 5.29, "oxygen_bond_angstrom": 2.077, "share_of_its_oxygens_on_Si": 0.54, "share_of_its_oxygens_on_Hf": 0.27}}, "Si_O_Si_bridges": 40, "oxygens_on_one_Si": 16, "O_O_bonds": 0}, "structure_from_the_learned_potentials": {"cell_angstrom": [10.5, 10.5, 29.0], "elements": "O Si Si Si O O O Si O O O O O O O Si O O Si Si O O Si O O Si O O Si O Si O Si O Si O O O Si O O O O O Si Si O O O Si O O O O Si O O Si O O O O O Si O Si O Si Si Si O O O O O Hf O Hf O O Hf Hf Hf Hf Hf O O O Hf O O O O Hf O Hf O O O O O O O O O O O O O Hf O Hf Hf O Hf Hf O O O O Hf Hf O O O Hf O O Hf O Hf Hf Hf O O O Hf O O O O Hf O O O O Zr O Zr O Zr O O Nb O O Nb Zr O O Zr O O O O Zr O O O", "tags": "1110101001101010110001001000111010000111111011110110101010000101001110101111211111112121212222212212122212221221222111112111222111222211221221211111111111111111111111111", "positions_angstrom": [[5.241, 0.92, 16.434], [5.813, 9.49, 10.039], [9.527, 9.894, 16.713], [6.634, 8.382, 7.264], [4.351, 10.138, 9.618], [3.826, 2.789, 8.579], [5.402, 8.221, 11.04], [9.465, 2.589, 8.032], [0.504, 2.255, 7.568], [9.08, 10.164, 12.378], [9.826, 8.37, 10.465], [0.215, 10.23, 7.526], [2.926, 0.569, 14.269], [9.564, 5.928, 5.845], [1.613, 0.568, 9.697], [0.152, 10.073, 5.89], [0.064, 3.601, 11.544], [4.243, 3.29, 13.31], [8.408, 1.641, 5.595], [4.251, 2.934, 7.04], [5.741, 6.997, 7.266], [2.877, 9.981, 11.77], [5.97, 5.375, 7.187], [7.142, 5.053, 6.123], [6.508, 5.966, 11.119], [5.689, 0.572, 5.857], [8.088, 7.968, 6.721], [10.138, 7.206, 8.155], [9.147, 3.025, 11.008], [3.768, 3.125, 15.925], [7.277, 5.327, 9.89], [8.391, 1.663, 7.23], [3.624, 3.21, 10.126], [6.766, 9.087, 8.706], [2.854, 0.858, 5.903], [1.548, 0.157, 5.231], [4.211, 0.313, 5.187], [9.393, 2.195, 9.625], [9.71, 6.998, 9.642], [8.79, 7.632, 12.786], [4.858, 3.976, 10.851], [8.721, 3.893, 14.662], [2.28, 4.133, 10.203], [4.683, 4.481, 6.74], [9.71, 8.735, 12.037], [3.503, 9.947, 13.264], [4.982, 8.647, 15.898], [8.147, 4.165, 10.528], [3.076, 2.492, 5.978], [5.068, 4.326, 12.443], [0.148, 5.808, 10.19], [6.43, 4.784, 8.623], [8.187, 6.55, 9.432], [9.149, 4.119, 7.636], [5.75, 7.004, 12.046], [2.651, 0.53, 7.513], [0.917, 3.783, 15.676], [9.586, 7.378, 6.622], [9.504, 0.503, 5.197], [8.792, 3.213, 5.196], [6.974, 1.133, 5.007], [3.488, 1.822, 10.919], [6.045, 9.573, 6.352], [3.086, 0.336, 10.425], [5.433, 1.809, 6.894], [8.686, 4.574, 6.142], [8.402, 2.37, 12.334], [7.673, 3.212, 13.64], [1.049, 4.773, 11.012], [1.196, 0.878, 8.147], [6.654, 10.489, 10.982], [10.424, 8.464, 5.724], [8.284, 2.704, 20.324], [0.012, 6.446, 14.463], [1.334, 2.624, 20.359], [8.199, 6.685, 18.224], [10.062, 1.275, 22.178], [3.062, 3.961, 19.896], [4.856, 7.903, 20.298], [6.554, 5.479, 18.283], [4.745, 1.369, 18.547], [9.962, 3.953, 19.8], [10.076, 9.107, 19.854], [6.551, 9.222, 19.888], [6.562, 5.054, 23.567], [10.088, 2.33, 18.476], [4.813, 9.006, 23.931], [8.397, 5.242, 19.93], [4.813, 7.638, 22.461], [1.163, 5.105, 19.872], [3.058, 3.803, 21.981], [6.562, 6.521, 22.172], [10.065, 3.803, 21.984], [10.061, 5.052, 23.57], [3.06, 1.274, 22.176], [8.188, 1.478, 18.584], [4.809, 3.756, 23.931], [1.314, 9.002, 23.933], [6.756, 1.924, 14.116], [10.061, 6.522, 22.176], [4.758, 2.655, 20.277], [1.314, 3.755, 23.943], [1.311, 0.945, 23.993], [8.312, 0.949, 23.992], [9.458, 4.767, 17.727], [8.308, 6.2, 23.99], [6.569, 3.801, 21.984], [4.813, 0.947, 23.985], [3.072, 5.264, 18.256], [4.812, 2.388, 22.46], [6.569, 9.051, 21.978], [1.368, 1.287, 18.766], [1.311, 7.637, 22.458], [1.311, 6.199, 23.99], [8.312, 7.639, 22.459], [1.447, 6.665, 18.631], [4.786, 5.187, 20.048], [6.53, 0.138, 18.387], [1.029, 6.008, 16.784], [1.37, 7.911, 20.345], [10.062, 10.299, 23.564], [3.108, 9.281, 19.859], [1.272, 10.397, 20.172], [6.344, 8.017, 18.197], [3.064, 6.523, 22.176], [6.564, 10.302, 23.563], [10.064, 9.051, 21.977], [8.5, 10.442, 19.862], [6.589, 4.128, 19.84], [8.214, 7.932, 20.221], [1.311, 2.39, 22.467], [8.314, 2.392, 22.465], [3.061, 10.298, 23.562], [8.317, 3.757, 23.942], [2.961, 2.614, 18.398], [6.54, 2.68, 18.396], [3.061, 5.051, 23.568], [6.566, 1.273, 22.173], [3.048, 0.146, 18.301], [4.814, 6.199, 23.993], [8.315, 9.005, 23.934], [4.817, 6.564, 18.5], [3.061, 9.05, 21.976], [3.097, 7.845, 18.386], [0.085, 10.145, 17.941], [4.613, 5.986, 16.423], [8.706, 7.911, 14.767], [5.101, 10.394, 13.316], [2.787, 4.741, 16.271], [3.189, 8.365, 13.723], [4.475, 1.782, 14.686], [6.612, 4.27, 13.024], [6.253, 7.424, 13.527], [10.0, 4.906, 15.928], [0.724, 8.47, 12.646], [10.134, 9.239, 15.368], [1.516, 6.992, 13.52], [4.614, 7.128, 14.79], [10.101, 7.479, 18.571], [8.428, 6.411, 16.088], [7.195, 0.227, 12.901], [4.807, 10.453, 20.083], [8.367, 8.762, 17.079], [2.758, 6.08, 14.689], [8.57, 0.724, 16.682], [6.461, 9.763, 16.489], [7.424, 9.57, 14.641], [4.567, 5.927, 12.613], [1.653, 5.674, 12.225]]}, "structure_after_r2SCAN": {"cell_angstrom": [10.5, 10.5, 29.0], "elements": "O Si Si Si O O O Si O O O O O O O Si O O Si Si O O Si O O Si O O Si O Si O Si O Si O O O Si O O O O O Si Si O O O Si O O O O Si O O Si O O O O O Si O Si O Si Si Si O O O O O Hf O Hf O O Hf Hf Hf Hf Hf O O O Hf O O O O Hf O Hf O O O O O O O O O O O O O Hf O Hf Hf O Hf Hf O O O O Hf Hf O O O Hf O O Hf O Hf Hf Hf O O O Hf O O O O Hf O O O O Zr O Zr O Zr O O Nb O O Nb Zr O O Zr O O O O Zr O O O", "tags": "1110101001101010110001001000111010000111111011110110101010000101001110101111211111112121212222212212122212221221222111112111222111222211221221211111111111111111111111111", "positions_angstrom": [[4.827, 0.846, 16.309], [5.772, 9.483, 10.002], [9.138, 9.608, 16.581], [6.634, 8.382, 7.264], [4.257, 9.936, 9.547], [3.826, 2.789, 8.579], [5.563, 8.308, 11.183], [9.465, 2.589, 8.032], [0.504, 2.255, 7.568], [8.921, 10.152, 12.112], [9.964, 8.213, 10.501], [0.215, 10.23, 7.526], [2.658, 0.546, 14.098], [9.564, 5.928, 5.845], [1.594, 0.554, 9.691], [0.152, 10.073, 5.89], [-0.078, 3.546, 11.64], [3.969, 3.405, 13.286], [8.408, 1.641, 5.595], [4.251, 2.934, 7.04], [5.741, 6.997, 7.266], [2.815, 9.822, 11.695], [5.97, 5.375, 7.187], [7.142, 5.053, 6.123], [6.392, 5.945, 11.088], [5.689, 0.572, 5.857], [8.088, 7.968, 6.721], [10.138, 7.206, 8.155], [9.038, 2.975, 11.027], [3.408, 2.982, 15.873], [7.244, 5.318, 9.906], [8.391, 1.663, 7.23], [3.567, 3.101, 10.138], [6.766, 9.087, 8.706], [2.854, 0.858, 5.903], [1.548, 0.157, 5.231], [4.211, 0.313, 5.187], [9.354, 2.205, 9.625], [9.737, 6.892, 9.631], [8.603, 7.619, 12.664], [4.738, 3.964, 10.841], [8.463, 3.722, 14.636], [2.164, 3.912, 10.299], [4.683, 4.481, 6.74], [9.598, 8.707, 12.004], [3.334, 9.858, 13.231], [4.97, 8.468, 15.898], [8.05, 4.135, 10.58], [3.076, 2.492, 5.978], [4.885, 4.361, 12.416], [0.096, 5.586, 10.032], [6.43, 4.784, 8.623], [8.182, 6.53, 9.481], [9.149, 4.119, 7.636], [5.765, 6.987, 12.099], [2.651, 0.53, 7.513], [0.657, 3.662, 15.444], [9.586, 7.378, 6.622], [9.504, 0.503, 5.197], [8.792, 3.213, 5.196], [6.974, 1.133, 5.007], [3.573, 1.669, 10.873], [6.045, 9.573, 6.352], [3.058, 0.212, 10.383], [5.433, 1.809, 6.894], [8.686, 4.574, 6.142], [8.203, 2.293, 12.3], [7.427, 3.112, 13.594], [0.939, 4.656, 11.026], [1.196, 0.878, 8.147], [6.451, 10.67, 10.834], [10.424, 8.464, 5.724], [7.898, 2.289, 20.254], [-0.313, 6.3, 14.337], [0.949, 2.226, 20.28], [7.8, 6.21, 18.258], [9.669, 0.878, 22.106], [2.669, 3.554, 19.8], [4.44, 7.51, 20.23], [6.154, 4.949, 18.17], [4.36, 0.959, 18.454], [9.604, 3.531, 19.745], [9.677, 8.702, 19.793], [6.187, 8.82, 19.779], [6.169, 4.657, 23.494], [9.702, 1.921, 18.436], [4.42, 8.609, 23.859], [8.005, 4.813, 19.85], [4.42, 7.241, 22.388], [0.783, 4.708, 19.805], [2.664, 3.406, 21.908], [6.168, 6.125, 22.1], [9.672, 3.406, 21.911], [9.668, 4.655, 23.497], [2.666, 0.877, 22.103], [7.814, 1.054, 18.552], [4.416, 3.36, 23.859], [0.921, 8.606, 23.86], [6.497, 1.837, 14.051], [9.668, 6.125, 22.104], [4.381, 2.249, 20.188], [0.92, 3.359, 23.871], [0.918, 0.548, 23.921], [7.918, 0.552, 23.92], [9.242, 4.381, 17.688], [7.915, 5.804, 23.918], [6.176, 3.404, 21.911], [4.42, 0.55, 23.913], [2.672, 4.876, 18.158], [4.419, 1.991, 22.387], [6.176, 8.654, 21.905], [0.986, 0.872, 18.698], [0.918, 7.24, 22.385], [0.917, 5.802, 23.918], [7.919, 7.242, 22.386], [1.045, 6.287, 18.586], [4.389, 4.774, 19.983], [6.149, -0.31, 18.163], [0.7, 5.842, 16.659], [0.962, 7.518, 20.266], [9.668, 9.902, 23.491], [2.738, 8.874, 19.784], [0.885, 9.998, 20.098], [6.113, 7.426, 18.318], [2.67, 6.126, 22.104], [6.171, 9.906, 23.49], [9.671, 8.655, 21.904], [8.048, 10.012, 19.81], [6.172, 3.676, 19.765], [7.886, 7.521, 20.203], [0.918, 1.993, 22.395], [7.92, 1.995, 22.392], [2.668, 9.902, 23.49], [7.924, 3.36, 23.869], [2.587, 2.184, 18.33], [6.172, 2.222, 18.349], [2.667, 4.654, 23.495], [6.172, 0.876, 22.1], [2.66, -0.283, 18.221], [4.42, 5.802, 23.921], [7.922, 8.609, 23.861], [4.475, 6.164, 18.474], [2.668, 8.654, 21.903], [2.712, 7.433, 18.334], [-0.403, 9.791, 17.897], [4.28, 5.822, 16.367], [8.331, 7.648, 14.69], [4.921, 10.334, 13.36], [2.44, 4.613, 16.124], [3.036, 8.319, 13.766], [4.161, 1.78, 14.556], [6.415, 4.221, 12.999], [6.231, 7.204, 13.654], [9.708, 4.704, 15.899], [0.548, 8.538, 12.785], [9.832, 8.96, 15.283], [1.215, 6.938, 13.527], [4.407, 7.018, 14.786], [9.684, 7.134, 18.464], [8.174, 6.125, 16.086], [7.077, 0.223, 12.722], [4.465, 10.042, 19.965], [7.869, 8.561, 16.744], [2.5, 6.065, 14.633], [8.231, 0.499, 16.555], [6.238, 9.934, 16.063], [7.306, 9.52, 14.331], [4.464, 5.987, 12.572], [1.459, 5.701, 12.157]]}, "run_times": ["melt and quench of 2 cells with the learned potential PET-MAD, 64 runs (169 atoms): 2,537 to 5,374 s each on 4 vCPUs (AMD EPYC, Intel Xeon).", "r²SCAN relaxation, 128 runs (169 atoms): 93 to 1,081 s each on 16 vCPUs (AMD EPYC, Intel Xeon).", "HSE06 single point, 4 runs (169 atoms): 486 to 819 s each on 16 vCPUs (AMD EPYC, Intel Xeon)."]}